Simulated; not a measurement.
{"formula": "Cu2Zn0.25Fe0.75SiS4", "space_group": "Pmn2_1", "property": "random alloy", "of": {"alloy": "Cu2Zn1-xFexSiS4", "x": 0.75}, "method": {"name": "r²SCAN on a special quasirandom cell of 128 atoms, at 0 K and without the entropy of mixing; the gap is HSE06's without spin–orbit coupling, from that cell's highest filled level to its lowest empty one", "program": "The DFT code, and icet 4.0 for the arrangement", "known_error": "In our tests on 44 magnetic insulators of 3d metals, HSE06 missed the measured gap, mostly an edge of absorption, by 0.7 eV on average, and was usually too wide."}, "notes": ["The gap is that of one small arrangement, whose outermost levels may lie on a few atoms, so it can differ in a larger cell.", "In our tests two codes' mixing energies differed by up to 1.3 meV per atom, which here would be 0.06 eV in the interaction parameter.", "Without a U, r²SCAN's gap in a compound with moments on an open d shell can be several times too narrow, or missing.", "r²SCAN can choose the wrong magnetic order for an end member, or give one to a crystal that really has none.", "The cell holds only 4 Zn atoms, so it is a rough stand-in for a random alloy.", "The distances are means over each shared site's 4 nearest atoms."], "structure": {"cell": {"a": 7.368, "b": 6.358, "c": 6.109}, "sites": [["Cu", "4b", 0.2484, 0.1727, 0], [{"Zn": 0.25, "Fe": 0.75}, "2a", 0, 0.3454, 0.4889], ["Si", "2a", 0, 0.6705, 0.9897], ["S", "2a", 0, 0.3528, 0.8722], ["S", "2a", 0, 0.6793, 0.3417], ["S", "4b", 0.2374, 0.8323, 0.8723]], "relaxed_in": "r²SCAN", "starting_structure": "one between the relaxed Cu2ZnSiS4 and Cu2FeSiS4, both begun in the structure of Cu2ZnSiS4, which is a measured one from the Crystallography Open Database"}, "values": {"band_gap_eV": 2.46, "mixing_energy_meV_per_atom": -0.1, "interaction_parameter_eV_per_shared_site": -0.004, "formation_energy_eV_per_atom": -0.599, "net_spin_moment_μB_per_atom": null, "mean_sizes_of_spin_moments_in_atomic_spheres_μB": {"Fe": 3.21}, "density_g_per_cm3": 3.97, "volume_Å3_per_atom": 17.88, "volume_above_vegards_law_percent": 0.0, "mean_nearest_neighbour_distances_Å": {"Zn–S": 2.35, "Fe–S": 2.33}}, "ground_state": {"method": "r²SCAN", "program": "dft", "energy_above_hull_meV_per_atom": 0}, "notes_on_the_results": {"notes": ["The cell's spins were started in the antiferromagnetic order that was found for Cu2FeSiS4. No other start was tried, so a lower state may exist, and a real alloy's spins may be disordered. The mixing energy is taken from each end member's own lowest state, which for Cu2ZnSiS4 has no moments.", "The cell's net moment of 0.06 μB per atom doesn't count as a value, since it depends on how this one arrangement shares the atoms between the two directions of spin.", "The structure is the supercell's average, in Cu2ZnSiS4's symmetry, and the atoms lie up to 0.03 Å from its sites. A learned potential took the relaxation's first steps, and DFT finished it.", "The formation energy is relative to fcc Cu, ferromagnetic bcc Fe, hcp Zn, diamond Si and orthorhombic S₈."]}, "run_times": {"this_property": ["r²SCAN single point, 2 runs (16 atoms): 17 s (150 k-points) and 30 s (36 k-points, spin-polarised) on 4 vCPUs (AMD EPYC).", "r²SCAN relaxation (16 atoms, 36 k-points, 4 steps): 11 s on 4 vCPUs (AMD EPYC).", "r²SCAN single point with band energies (16 atoms, 36 k-points, bands at 72 k-points): 8 s on 16 vCPUs (AMD EPYC).", "r²SCAN single point with band energies (16 atoms, 36 k-points, bands at 4 k-points): 16 s on 4 vCPUs (AMD EPYC).", "The learned potential PET-OMat, first guess at the structure, which DFT may not use (16 atoms): 8 s on 4 vCPUs (Intel Xeon).", "r²SCAN single point, 7 runs (16 atoms): from 21 s (48 k-points, light settings) to 29 s (48 k-points, spin-polarised, light settings) on 4 vCPUs (Intel Xeon), summing to 3.0 min.", "r²SCAN single point, 13 runs (spin-polarised): from 12 s (32 atoms, 24 k-points, light settings) to 12 min (128 atoms, 3×3×3 k-mesh) on 16 vCPUs, summing to 17 min.", "r²SCAN relaxation, 2 runs (spin-polarised): 21 s (16 atoms, 72 k-points, 5 steps) and 7.3 min (128 atoms, 12 k-points, 4 steps) on 16 vCPUs (Intel Xeon).", "r²SCAN single point with band energies, 6 runs (spin-polarised): from 87 s (32 atoms, 75 k-points, bands at 15 k-points) to 27 min (128 atoms, 3×3×3 k-mesh, bands at 45 k-points) on 16 vCPUs (Intel Xeon), summing to 66 min.", "The learned potential PET-OMat, relaxations of the shaken end members, with the choice of their supercell (128 atoms): 57 s on 4 vCPUs (AMD EPYC).", "icet and the learned potential PET-OMat, search for a special quasirandom structure, and its relaxation to start DFT from (128 atoms): 39 s on 4 vCPUs (AMD EPYC).", "HSE06 single point with band energies (128 atoms, 4 k-points, bands at 3 k-points, spin-polarised): 16 min on 32 vCPUs (AMD EPYC).", "Together these used 34 vCPU-hours.", "Its runs, timed or not, include those on its pure end members."]}}